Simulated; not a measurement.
{"formula": "Ba2Zn5Ge3", "space_group": "Ibam", "property": "plasma frequency and Fermi velocity", "method": {"name": "r²SCAN", "program": "The DFT code and BoltzTraP2 26.3.1", "known_error": "In our tests on 28 metals, its plasma frequencies missed the measured ones by 13% in the median and were mostly too high, most of all in the magnets Fe and FeSn, at 1.7 and 2.6 times the measured."}, "notes": ["BoltzTraP2 interpolated the bands from 1619 irreducible k-points. The sums over the Fermi surface are at 300 K, without spin–orbit coupling. The plasma frequency is Drude's, unscreened. All electrons are taken to have one mean free path λ, which isn't calculated. Correlations that make electrons heavier are left out."], "values": {"plasma_frequency_eV": 3.24, "rms_fermi_velocity_1e5_m_per_s": 5.2, "resistivity_times_mean_free_path_1e-16_ohm_m2": 27.7, "lowest_plasma_frequency_eV": 2.68, "highest_plasma_frequency_eV": 3.5, "resistivity_times_mean_free_path_along_best_axis_1e-16_ohm_m2": 23.8, "resistivity_times_mean_free_path_along_worst_axis_1e-16_ohm_m2": 37.2}, "structure": {"cell": {"a": 10.744, "b": 12.753, "c": 6.286}, "sites": [["Ba", "8j", 0.2423, 0.3759, 0], ["Zn", "4a", 0, 0, 0.25], ["Zn", "8g", 0, 0.2372, 0.25], ["Zn", "8j", 0.1196, 0.6275, 0], ["Ge", "4b", 0.5, 0, 0.25], ["Ge", "8j", 0.1346, 0.1236, 0]], "relaxed_in": "r²SCAN", "starting_structure": "a calculated one from the Alexandria database"}, "ground_state": {"method": "r²SCAN", "program": "dft", "energy_above_hull_meV_per_atom": 16, "magnetic_order": "none"}, "notes_on_the_results": {"notes": ["The plasma frequency is 3.50 eV along c, 3.48 along b and 2.68 along a, with a root mean square of 3.24. On their own k-mesh, these sums have 0.32 states per eV and atom at the Fermi level.", "The resistivity times λ is 23.8 × 10⁻¹⁶ Ω m² along c, 25.3 along b and 37.2 along a, with a harmonic mean of 27.7."]}, "run_times": {"this_property": ["r²SCAN single point with band energies, 9 runs (20 atoms, 135 k-points): from 14 s (bands at 38 k-points) to 2.8 min (bands at 1,619 k-points) on 16 vCPUs, summing to 12 min.", "BoltzTraP2, band interpolation and Boltzmann transport, 5 runs (20 atoms): from 3 s (4 bands, 38 irreducible k-points) to 15 s (5 bands, 1,619 irreducible k-points) on 4 vCPUs (AMD EPYC), summing to 29 s.", "Together these used 3.4 vCPU-hours."]}}